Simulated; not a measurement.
{"material": "amorphous SiO₂/largely crystalline HfO₂ with an oxide layer of 50% Dy and 50% Gd, at 3.6×10¹⁴ cations/cm²", "family": "thinner and thicker dipole layers between amorphous silica and largely crystalline hafnia", "design": {"dopant": "Dy", "codopant": "Gd", "share": 50, "cations": 4}, "added_cations_1e14_per_cm2": {"Dy": 1.81, "Gd": 1.81}, "method": "Learned potentials made this structure. NEP89 quenched the two films, and PET-MAD relaxed them, and then, with every mass set to 25 u, melted the middle of the stack at 5000 K, held it at 3200 K for 4.5 ps, cooled it to 1400 K in 9 ps and then to 100 K, and relaxed it. r²SCAN in VASP at 420 eV (PAW, Γ point, dipole correction) then relaxed it for up to 12 steps, towards 0.12 eV/Å. Atoms tagged 0 stayed where the potentials put them, and those tagged 2 moved as one body. A threshold shift is the vacuum step of a blank, which is the same stack with a layer of HfO₂, less this stack's. The learned potential is poor for open 4f shells, so it melted Y in place of Dy, and only the DFT relaxation tells the two apart. There Dy is trivalent, with its 4f electrons held in the core, so their levels are left out of the gap. The learned potential is poor for open 4f shells, so it melted Y in place of Gd, and only the DFT relaxation tells the two apart. There Gd is trivalent, with its 4f electrons held in the core, so their levels are left out of the gap. Our DFT code has no PAW file of Eu, Gd or Yb with 4f in the core, so VASP calculated these cells. The undoped ones are our DFT code's. The blank's layer has as many cations as this one. What HSE06 adds to the blank is taken from a blank with eight. No cell was tested for whether bonds still join the silica to the hafnia.", "check_against_measurements": "At this dose the method failed its check. With La, Al and Y, mean shifts from the blank were 0.165 V off, where predicting no shift gives 0.166, though the three came out in the measured order. From the stack with no layer, which wasn't the check's zero, they were 0.05 V off. The measured values were interpolated or scaled from other doses, and the other elements and quantities are unchecked at this one. Measured with Dy alone, in other stacks: about −0.25 V from a 1 nm cap, of which an unknown share reached the interface (Van Elshocht et al., Journal of Vacuum Science and Technology B 27, 209, 2009). Measured with Gd alone, in other stacks: about −0.35 V from a cap of unknown dose, though +0.11 V without the gate's silicon overlayer (Caraveo-Frescas et al., Applied Physics Letters, 2012).", "limits": "There is no silicon channel, gate metal or fixed charge, and the layer was put at the interface by hand. The potentials have no explicit long-range electrostatics. PET-MAD's energies favour large dipoles more than r²SCAN's do, so it probably exaggerates differences between layers. The slab's free faces can set its gap. The melt's height is fixed by an assumed volume for each oxide, which the added thickness mostly repeats.", "note": "This is one small glass. Its step scatters from glass to glass by 0.6 to 1.2 V, depending on the layer, so only the mean of many is a prediction. A state's shares are of its weight inside VASP's PAW spheres, and another division would give other shares.", "caution": "Some of these results are doubtful; see the notes after them.", "zero_of_the_shifts": "The blank only adds HfO₂ to HfO₂, which should shift nothing, yet its vacuum step lies 0.21 ± 0.05 V from that of the stack with no layer, for an unknown cause. So the zero of these shifts is unsure by about that much, and those from the blank were mostly more negative than the measured ones.", "threshold_shift_of_all_cells_V": {"mean": -0.305, "standard_error": 0.072, "cells": 127, "mean_from_the_stack_with_no_layer": -0.09}, "r2SCAN": {"vacuum_step_hafnia_less_silica_eV": -0.318, "slab_gap_eV": 4.19, "highest_filled_state_shares": {"Si": 0.0, "O": 0.95, "Hf": 0.05, "Gd": 0.0, "Dy": 0.0}, "lowest_empty_state_shares": {"Si": 0.08, "O": 0.26, "Hf": 0.12, "Gd": 0.38, "Dy": 0.15}, "threshold_shift_V": -1.655, "largest_force_left_eV_per_angstrom": 0.123, "dopants": {"Dy": {"effective_coordination_number": 5.24, "oxygen_bond_angstrom": 2.267, "share_of_its_oxygens_on_Si": 0.27, "share_of_its_oxygens_on_Hf": 1.0}, "Gd": {"effective_coordination_number": 4.48, "oxygen_bond_angstrom": 2.222, "share_of_its_oxygens_on_Si": 0.9, "share_of_its_oxygens_on_Hf": 0.4}}, "Si_O_Si_bridges": 40, "oxygens_on_one_Si": 16, "O_O_bonds": 0}, "structure_from_the_learned_potentials": {"cell_angstrom": [10.5, 10.5, 28.0], "elements": "Si O O O O O Si Si Si O O Si O O O O Si O Si O O Si Si O O O Si O O Si O O Si Si O Si O Si O O Si Si Si O O O O O Si O O O O O O O O O Si O O O Si O Si O Si O O O Si O Hf Hf Hf O O O O O O O O O O O O Hf Hf Hf O O Hf Hf Hf O Hf Hf O Hf Hf O O O O O Hf O O O Hf Hf O Hf O O O Hf O Hf O O O O O O O O Hf O O O O O O Hf Hf Hf O Hf O O O O Gd O O Dy O Dy Gd O O O", "tags": "1110001011101001010110000001010001111000110010010101001010110110100101012222112221122111111211222121212111221111211122122111122222122121222111221111111111", "positions_angstrom": [[9.027, 5.466, 11.527], [10.124, 6.586, 12.052], [4.823, 9.868, 10.295], [1.648, 9.165, 5.746], [3.771, 7.743, 5.368], [7.476, 1.032, 6.009], [1.42, 0.417, 14.548], [8.667, 5.42, 8.422], [9.712, 7.488, 13.464], [2.07, 1.766, 11.079], [6.495, 3.962, 10.813], [5.131, 8.196, 6.155], [0.901, 0.459, 12.975], [7.151, 5.95, 8.302], [3.136, 3.356, 7.311], [4.898, 5.708, 12.213], [9.757, 3.975, 6.399], [9.152, 5.195, 9.949], [4.71, 3.02, 7.283], [4.286, 2.849, 11.247], [2.184, 3.988, 9.676], [0.182, 9.459, 6.362], [2.316, 7.725, 6.064], [6.136, 0.165, 8.031], [9.752, 8.157, 6.024], [8.655, 4.036, 7.588], [6.038, 0.501, 6.471], [2.393, 9.622, 11.233], [9.465, 2.635, 5.594], [2.704, 3.24, 11.076], [4.958, 1.707, 6.345], [1.26, 6.576, 5.645], [10.224, 6.617, 6.209], [3.821, 8.85, 11.044], [2.503, 1.604, 15.001], [5.61, 2.708, 10.334], [7.722, 0.144, 16.064], [5.891, 5.716, 7.313], [1.317, 1.88, 8.612], [0.708, 3.971, 7.116], [6.228, 10.388, 9.633], [6.306, 4.912, 12.132], [0.189, 0.71, 8.771], [9.818, 6.382, 7.781], [5.62, 6.883, 14.495], [0.458, 9.828, 7.937], [9.933, 0.17, 5.646], [6.483, 1.343, 10.435], [9.016, 1.282, 6.362], [2.345, 4.016, 12.416], [6.062, 6.858, 6.139], [0.085, 0.324, 10.398], [9.345, 1.273, 7.983], [4.539, 5.926, 8.204], [3.568, 7.597, 10.04], [2.402, 7.455, 7.674], [9.313, 8.909, 12.948], [9.585, 5.311, 5.471], [1.429, 0.383, 11.458], [6.464, 4.054, 13.507], [4.741, 8.423, 7.725], [4.333, 8.254, 12.463], [7.371, 1.011, 14.709], [5.104, 2.772, 8.827], [4.521, 6.858, 13.323], [5.697, 9.625, 5.648], [1.774, 3.389, 8.182], [9.436, 4.235, 12.512], [5.662, 4.224, 6.713], [3.059, 6.495, 14.025], [3.788, 7.325, 8.481], [7.473, 9.522, 10.101], [4.312, 4.687, 22.192], [7.812, 9.939, 22.211], [6.062, 2.022, 21.096], [7.812, 0.907, 20.818], [4.14, 7.623, 16.716], [7.812, 2.277, 17.223], [6.064, 8.645, 22.58], [4.313, 3.434, 20.608], [7.816, 8.688, 20.625], [8.725, 6.531, 14.307], [1.5, 10.246, 17.834], [6.06, 5.834, 22.625], [6.059, 0.588, 22.632], [4.159, 10.444, 17.403], [5.979, 2.328, 18.96], [2.387, 7.77, 15.518], [4.41, 8.703, 18.452], [5.925, 6.213, 16.392], [5.986, 7.516, 18.974], [4.312, 0.906, 20.81], [8.448, 4.162, 14.434], [0.767, 3.659, 18.548], [4.312, 9.941, 22.208], [0.812, 0.908, 20.811], [0.812, 4.688, 22.198], [7.768, 3.76, 18.49], [4.314, 8.686, 20.624], [6.003, 1.086, 17.308], [7.811, 4.686, 22.196], [10.303, 4.583, 15.163], [2.562, 0.591, 22.628], [7.604, 7.456, 16.874], [9.602, 2.231, 19.003], [4.529, 4.784, 16.139], [2.564, 7.276, 21.105], [9.559, 3.395, 22.571], [9.562, 4.742, 18.161], [4.288, 2.436, 16.956], [4.256, 3.869, 18.402], [0.732, 8.616, 18.533], [9.565, 8.647, 22.581], [7.801, 8.602, 18.482], [5.91, 1.617, 15.209], [9.405, 9.879, 18.124], [7.813, 6.162, 20.812], [9.561, 2.025, 21.1], [7.571, 4.888, 16.122], [9.564, 7.278, 21.106], [2.564, 5.835, 22.626], [2.464, 4.727, 18.32], [6.345, 9.986, 18.452], [9.535, 7.452, 18.966], [0.755, 2.367, 17.048], [2.563, 3.395, 22.563], [0.808, 3.434, 20.614], [9.563, 0.59, 22.632], [2.562, 2.024, 21.094], [7.812, 3.435, 20.611], [0.637, 7.332, 14.279], [9.562, 5.835, 22.626], [0.814, 6.159, 20.812], [2.605, 7.882, 19.022], [0.813, 8.685, 20.624], [9.533, 1.077, 17.067], [0.812, 9.942, 22.207], [6.063, 7.277, 21.104], [6.061, 3.393, 22.565], [2.543, 1.248, 17.183], [6.051, 4.888, 18.302], [7.525, 5.966, 11.884], [4.314, 6.16, 20.807], [2.562, 8.647, 22.578], [8.495, 10.383, 11.756], [2.598, 2.239, 18.966], [7.185, 0.35, 13.286], [4.451, 3.133, 14.807], [0.942, 7.454, 16.87], [9.484, 6.301, 16.508], [0.974, 5.224, 13.467], [2.309, 9.564, 14.829], [8.495, 2.207, 14.62], [0.109, 0.404, 15.464]]}, "structure_after_r2SCAN": {"cell_angstrom": [10.5, 10.5, 28.0], "elements": "Si O O O O O Si Si Si O O Si O O O O Si O Si O O Si Si O O O Si O O Si O O Si Si O Si O Si O O Si Si Si O O O O O Si O O O O O O O O O Si O O O Si O Si O Si O O O Si O Hf Hf Hf O O O O O O O O O O O O Hf Hf Hf O O Hf Hf Hf O Hf Hf O Hf Hf O O O O O Hf O O O Hf Hf O Hf O O O Hf O Hf O O O O O O O O Hf O O O O O O Hf Hf Hf O Hf O O O O Gd O O Dy O Dy Gd O O O", "tags": "1110001011101001010110000001010001111000110010010101001010110110100101012222112221122111111211222121212111221111211122122111122222122121222111221111111111", "positions_angstrom": [[8.873, 5.592, 11.453], [9.952, 6.751, 11.88], [4.679, 10.032, 10.194], [1.648, 9.165, 5.746], [3.771, 7.743, 5.368], [7.476, 1.032, 6.009], [1.018, 0.67, 14.398], [8.667, 5.42, 8.422], [9.5, 7.661, 13.251], [1.897, 1.912, 11.187], [6.348, 4.081, 10.808], [5.131, 8.196, 6.155], [0.472, 0.571, 12.831], [7.151, 5.95, 8.302], [3.136, 3.356, 7.311], [4.739, 5.945, 12.13], [9.757, 3.975, 6.399], [9.122, 5.132, 9.936], [4.71, 3.02, 7.283], [4.199, 2.869, 11.24], [2.147, 4.019, 9.683], [0.182, 9.459, 6.362], [2.316, 7.725, 6.064], [6.136, 0.165, 8.031], [9.752, 8.157, 6.024], [8.655, 4.036, 7.588], [6.038, 0.501, 6.471], [2.251, 9.77, 11.161], [9.465, 2.635, 5.594], [2.634, 3.332, 11.131], [4.958, 1.707, 6.345], [1.26, 6.576, 5.645], [10.224, 6.617, 6.209], [3.689, 9.017, 10.961], [2.015, 1.941, 14.691], [5.542, 2.769, 10.353], [7.208, 0.602, 15.963], [5.891, 5.716, 7.313], [1.317, 1.88, 8.612], [0.708, 3.971, 7.116], [6.155, 10.453, 9.637], [6.159, 5.174, 12.015], [0.189, 0.71, 8.771], [9.818, 6.382, 7.781], [5.426, 7.208, 14.401], [0.458, 9.828, 7.937], [9.933, 0.17, 5.646], [6.441, 1.42, 10.431], [9.016, 1.282, 6.362], [2.382, 4.149, 12.491], [6.062, 6.858, 6.139], [-0.012, 0.392, 10.348], [9.345, 1.273, 7.983], [4.539, 5.926, 8.204], [3.515, 7.701, 10.012], [2.402, 7.455, 7.674], [9.04, 9.08, 12.825], [9.585, 5.311, 5.471], [1.261, 0.497, 11.439], [6.331, 4.433, 13.449], [4.741, 8.423, 7.725], [4.191, 8.505, 12.398], [7.044, 1.486, 14.576], [5.104, 2.772, 8.827], [4.341, 7.116, 13.249], [5.697, 9.625, 5.648], [1.774, 3.389, 8.182], [9.217, 4.45, 12.56], [5.662, 4.224, 6.713], [2.857, 6.718, 13.878], [3.788, 7.325, 8.481], [7.366, 9.58, 10.16], [3.849, 5.429, 21.762], [7.349, 10.682, 21.781], [5.599, 2.765, 20.666], [7.349, 1.65, 20.388], [3.777, 8.168, 16.427], [7.316, 2.874, 16.94], [5.601, 9.387, 22.15], [3.85, 4.176, 20.178], [7.353, 9.431, 20.195], [8.473, 6.742, 14.092], [1.321, 10.92, 17.795], [5.597, 6.577, 22.195], [5.596, 1.331, 22.202], [3.762, 11.045, 16.9], [5.446, 3.038, 18.554], [2.053, 8.086, 15.291], [3.921, 9.415, 18.084], [5.548, 6.925, 16.444], [5.532, 8.199, 18.449], [3.849, 1.649, 20.38], [8.191, 4.621, 14.504], [0.371, 4.309, 18.119], [3.849, 10.684, 21.778], [0.349, 1.65, 20.381], [0.349, 5.431, 21.768], [7.346, 4.447, 18.096], [3.852, 9.429, 20.194], [5.509, 1.72, 17.007], [7.348, 5.429, 21.766], [10.031, 4.999, 15.205], [2.099, 1.333, 22.198], [7.247, 8.146, 16.514], [9.158, 2.928, 18.579], [4.285, 5.348, 15.995], [2.101, 8.019, 20.675], [9.096, 4.137, 22.141], [9.18, 5.43, 17.973], [3.819, 3.031, 16.526], [3.811, 4.52, 17.958], [0.31, 9.34, 18.155], [9.102, 9.39, 22.151], [7.376, 9.444, 18.026], [5.593, 2.205, 14.894], [9.05, 10.622, 17.853], [7.35, 6.905, 20.382], [9.098, 2.768, 20.67], [7.279, 5.451, 16.114], [9.101, 8.02, 20.676], [2.101, 6.578, 22.196], [2.003, 5.396, 17.728], [5.811, 10.69, 18.244], [9.056, 8.192, 18.537], [0.33, 2.91, 16.68], [2.1, 4.138, 22.133], [0.345, 4.177, 20.184], [9.1, 1.333, 22.202], [2.099, 2.766, 20.664], [7.349, 4.178, 20.181], [0.425, 7.516, 14.044], [9.099, 6.578, 22.196], [0.351, 6.902, 20.382], [2.158, 8.488, 18.628], [0.35, 9.428, 20.194], [9.096, 1.779, 16.74], [0.349, 10.684, 21.777], [5.6, 8.02, 20.674], [5.598, 4.135, 22.135], [2.127, 1.866, 16.812], [5.619, 5.585, 18.118], [7.374, 6.181, 11.635], [3.851, 6.902, 20.377], [2.099, 9.39, 22.148], [8.387, 10.694, 11.712], [2.175, 2.997, 18.547], [7.018, 0.804, 13.164], [4.224, 3.825, 14.477], [0.522, 8.132, 16.542], [9.103, 6.96, 16.406], [0.78, 5.35, 13.442], [1.972, 9.85, 14.589], [8.308, 2.578, 14.672], [-0.236, 0.676, 15.383]]}, "notes_on_the_results": {"known_limit": "Where our DFT code holds a lanthanide's 4f shell in the core, it uses pslibrary's PAW files with an added f projector. That projector was set by agreement with VASP, so a repeat in VASP isn't wholly independent. "}, "run_times": ["melt and quench of 2 cells with the learned potential PET-MAD, 64 runs (154 atoms): 1,922 to 4,210 s each on 4 vCPUs (AMD EPYC, Intel Xeon).", "r²SCAN relaxation in VASP, 128 runs (154 atoms): 624 to 10,352 s each on 16 vCPUs (AMD EPYC, Intel Xeon).", "HSE06 single point in VASP, 4 runs (154 atoms): 999 to 1,909 s each on 16 vCPUs (AMD EPYC, Intel Xeon)."]}